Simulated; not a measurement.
{"formula": "Sc5SiSe5", "space_group": "C2/m", "property": "surface energy and work function", "of": {"face": "(0 0 1)", "terminations": ["ScSe, with ScSe at 1.20 Å and ScSi at 2.42 Å beneath it as cut", "Se, with ScSe at 1.23 Å beneath it as cut"]}, "method": {"name": "r²SCAN on a slab", "program": "dft", "known_error": "In our r²SCAN tests, work functions were 0.2 eV too low on average and up to 0.7 (37 faces of 16 crystals), and five elements' mean surface energies within 21% of measurement; compounds' are untested."}, "notes": ["The surface stress is rough: in our test on one face of a metal, it went from 0.8 to 1.9 N/m with the mesh and the thickness.", "The cut breaks 12.0 Sc–Se (2.66 to 2.75 Å) bonds per nm², for the two new faces together.", "The slab's two sides differ, so its energy and stress are their means, and any pair of numbers is in the order of the terminations.", "The slab is bare and stoichiometric. A learned potential (PET-OMat) chose its cut and starting positions, from which r²SCAN relaxed it, with its middle held. A reconstruction may have been missed, and no other thickness was tried."], "structure": {"cell": {"a": 12.207, "b": 5.439, "c": 7.687, "beta": 108.45}, "sites": [["Sc", "2a", 0, 0, 0], ["Sc", "4i", 0.339, 0, 0.671], ["Sc", "4i", 0.3413, 0, 0.1699], ["Si", "2b", 0, 0.5, 0], ["Se", "2d", 0, 0.5, 0.5], ["Se", "4i", 0.1703, 0, 0.334], ["Se", "4i", 0.1697, 0, 0.8362]], "relaxed_in": "r²SCAN", "starting_structure": "a calculated one from the Alexandria database", "slab": {"atoms": 22, "thickness_A": 14.6, "surface_cell": {"a": 5.44, "b": 6.68, "gamma": 114.0}}}, "values": {"mean_surface_energy_J_per_m2": 0.81, "work_function_eV": [2.92, 5.6], "mean_tensile_surface_stress_averaged_over_directions_N_per_m": 0.4, "outer_atoms_move_out_from_slab_middle_A": [{"Se": 0.13, "Sc": -0.25}, {"Se": -0.04}]}, "ground_state": {"method": "r²SCAN", "program": "dft", "energy_above_hull_meV_per_atom": 1, "magnetic_order": "none"}, "notes_on_the_results": {"notes": ["Another cut of this face gives 0.72 J/m²."]}, "run_times": {"this_property": ["The learned potential PET-OMat, first guess at the structure, which DFT may not use (11 atoms): 9 s on 4 vCPUs (AMD EPYC).", "The learned potential PET-OMat, screening and relaxations of candidate slabs, 3 runs (at most 112 atoms): from 27 s (1 face) to 2.7 min (15 faces) on 16 vCPUs (AMD EPYC), summing to 4.0 min.", "r²SCAN relaxation in a fixed cell (44 atoms, 15 k-points, cell with vacuum, 5 steps): 5 s on one H100 GPU.", "r²SCAN relaxation in a fixed cell, 2 runs (cell with vacuum, 5 steps): 43 s (22 atoms, 49 k-points) and 90 s (44 atoms, 24 k-points) on 16 vCPUs.", "r²SCAN relaxation in a fixed cell (22 atoms, 49 k-points, cell with vacuum, 5 steps): 1.7 min on 4 vCPUs (Intel Xeon 6975P-C).", "r²SCAN single point (44 atoms, 40 k-points, cell with vacuum): 5.7 min on 4 vCPUs (Intel Xeon Platinum 8488C).", "r²SCAN single point, 4 runs: from 26 s (11 atoms, 900 k-points) to 85 s (44 atoms, 54 k-points, cell with vacuum) on 16 vCPUs (AMD EPYC), summing to 3.2 min.", "r²SCAN single point, 3 runs: from 4 s (22 atoms, 100 k-points, cell with vacuum) to 6 s (22 atoms, 486 k-points) on one H100 GPU, summing to 14 s.", "Together these used 3.0 vCPU-hours and 18 s of an H100.", "These runs were for 4 cuts of its faces together."]}}